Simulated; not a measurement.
{"formula": "MgZnSe2", "space_group": "P-4m2", "property": "a dopant's or impurity's charge states, levels and formation energy", "of": {"defect": "interstitial H"}, "series": ["Guests between the atoms in MgZnSe2 (P-4m2)", "H between the atoms in different crystals"], "results": {"r²SCAN+rVV10": {"method": {"name": "r²SCAN+rVV10 supercell at one k-point, searched from several starting structures in PBEsol, corrected for its size, and set against HSE06's band edges, with the energies of the states that are stable or nearly so from a larger supercell of 96 atoms", "program": "VASP 6.6.1 for the supercells and the alignment of the band edges, and our DFT code for the host's permittivities, gap in HSE06 and competing phases, with our own scripts for the search, the relaxations and the size correction", "known_error": "As it's run here, 10 levels of interstitial hydrogen were 0.07 eV from measured ones on average, or 25% of their mean depth, and mostly too deep. The tests of the method as it's run here weren't blind: the calculation, and our rules for which values count, were refined after results on those cases had been seen, though nothing was fitted to them. With earlier builds and no larger supercell, a blind test passed our mark on hydrogen in eight semiconductors, whose depths were 0.07 eV from measured ones on average (17% of the mean depth). Formation energies were checked only for 8 interstitial 3d metals in Si, and were 0.43 eV (16%) from measured ones on average, and mostly too low.", "formation_energies": "They are VASP's, all shifted by under 0.01 eV, which is our DFT code's difference from it on single points at a charge of +1, each with its own elements. That is because VASP's PAW files here are lighter."}, "values": {"host_band_gap_in_HSE06_eV": 2.94, "stable_charges": [1, -1], "transition_levels": [{"charges": "+1/-1", "above_valence_band_eV": 1.76, "below_conduction_band_eV": 1.18}], "formation_energy_with_fermi_level_at_valence_band_top_eV": {"+1": 0.41, "-1": 3.93}, "formation_energy_with_fermi_level_in_mid_gap_eV": 1.89, "growth_for_these_energies": {"favours_the_defect": "most", "chemical_potentials_from_elements_at_0_K_eV": {"H": -0.71}, "in_equilibrium_with": ["H₂ gas at 1000 K and 1 bar"]}}, "bader_charges": {"method": "Bader's partition of r²SCAN+rVV10's density in our DFT code, on VASP's structures and spins, in units of e. They are usually much smaller than formal charges.", "by_the_cell's_charge": {"+1": {"guest": -0.09, "nearest_neighbours": [{"element": "Se", "count": 1, "mean_charge": -0.65, "in_the_perfect_crystal": -1.25}]}, "−1": {"guest": -0.67, "nearest_neighbours": [{"element": "Mg", "count": 2, "mean_charge": 1.66, "in_the_perfect_crystal": 1.65}, {"element": "Zn", "count": 1, "mean_charge": 0.86, "in_the_perfect_crystal": 0.85}]}}}, "second_code": {"method": "Our DFT code repeated the stable states in r²SCAN+rVV10 as single points on VASP's structures and spins, with its own PAW files and its own energies of the elements. It then searched each for a lower electronic state, with the spin free and the atoms held. The structures, the band edges, any change in a larger supercell and any hydrogen-like estimate are taken from the first calculation, so those aren't checked.", "levels_above_valence_band": {"(+1/−1)": {"VASP_eV": 1.76, "dft_eV": 1.76, "difference_as_percent_of_the_gap": 0.2}}, "formation_energy_from_the_elements_in_mid_gap": {"VASP_eV": 1.18, "dft_eV": 1.18, "difference_as_percent": -0.1}, "search_by_charge": {"+1": "It found no state more than 0.05 eV lower.", "−1": "It found no state more than 0.05 eV lower."}}, "g0w0": {"method": "Our DFT code ran G₀W₀ from r²SCAN, without spin–orbit coupling, on the host's own cell, with a k-mesh of 4×4×3, and on the defect's closed shells, with the supercell's 48 sites and one k-point. A closed shell's quasiparticle gives the level with the atoms held, and our own code corrects that for the cell's size, taking its charge as a point. VASP's energy of the relaxation that follows is added where an electron leaves, and subtracted where one arrives. A level that takes several electrons at once is the mean of its steps. These levels weren't converged in the cell's size or checked against measurements, and a d or f level can depend strongly on the functional from which G₀W₀ starts.", "host's_gap_eV": 3.52, "levels": {"(+1/−1)": {"r²SCAN+rVV10's_level_as_percent_of_HSE06's_gap": 60, "G₀W₀'s_level_above_its_valence_band_eV": 2.06, "as_percent_of_its_gap": 59, "steps": [{"from_charge": 1, "to_charge": 0, "G₀W₀'s_level_with_the_atoms_held_eV": 3.83, "r²SCAN+rVV10's_relaxation_energy_eV": 0.96}, {"from_charge": -1, "to_charge": 0, "G₀W₀'s_level_with_the_atoms_held_eV": 0.57, "r²SCAN+rVV10's_relaxation_energy_eV": 0.66, "change_in_a_larger_supercell_eV": 0.03}]}}}}, "HSE06": {"method": {"name": "HSE06 supercell at one k-point, with the atoms relaxed from where r²SCAN+rVV10 left them after a search in PBEsol, and corrected for its size, with r²SCAN+rVV10's changes of energy in a larger supercell of 96 atoms", "program": "Our DFT code, after the semilocal runs in VASP 6.6.1, with our own scripts for the search, the relaxations and the size correction", "known_error": "As it's run here, 10 levels of interstitial hydrogen were 0.06 eV from measured ones on average, or 23% of their mean depth. The tests of the method as it's run here weren't blind: the calculation, and our rules for which values count, were refined after results on those cases had been seen, though nothing was fitted to them. With an earlier build of VASP, no larger supercell and the atoms held, a blind test passed our mark on hydrogen in eight semiconductors, whose depths were 0.09 eV from measured ones on average (20% of the mean depth)."}, "values": {"host_band_gap_eV": 2.94, "stable_charges": [1, -1], "transition_levels": [{"charges": "+1/-1", "above_valence_band_eV": 1.85, "below_conduction_band_eV": 1.09}]}, "second_code": {"method": "For a random sample, VASP repeated this study in HSE06 with its own PAW files, from the same structures of r²SCAN's, which it relaxed. It shares the host's gap, the step from the supercell's k-point to the valence-band top, the permittivity and r²SCAN's changes in a larger supercell. It tried only the spins that r²SCAN had, and made no search for a lower state.", "levels_above_valence_band": {"(+1/−1)": {"dft_eV": 1.85, "VASP_eV": 1.86, "difference_as_percent_of_the_gap": 0.4}}, "formation_energy_from_the_elements_in_mid_gap": {"dft_eV": 1.17, "VASP_eV": 1.16, "difference_as_percent": -1.2}}}, "DD-RSH-CAM": {"method": {"name": "DD-RSH-CAM supercell at one k-point, with the atoms relaxed from where r²SCAN+rVV10 left them after a search in PBEsol, and corrected for its size, with r²SCAN+rVV10's changes of energy in a larger supercell of 96 atoms", "program": "Our DFT code, after the semilocal runs in VASP 6.6.1, with our own scripts for the search, the relaxations and the size correction", "known_error": "As it's run here, 10 levels of interstitial hydrogen were 0.18 eV from measured ones on average, or 67% of their mean depth, and mostly too deep. We count that as a miss. The tests of the method as it's run here weren't blind: the calculation, and our rules for which values count, were refined after results on those cases had been seen, though nothing was fitted to them. With an earlier build of VASP, no larger supercell and the atoms held, a blind test passed our mark on hydrogen in eight semiconductors, whose depths were 0.13 eV from measured ones on average (29% of the mean depth)."}, "values": {"host_band_gap_eV": 3.75, "stable_charges": [1, -1], "transition_levels": [{"charges": "+1/-1", "above_valence_band_eV": 2.28, "below_conduction_band_eV": 1.48}]}, "second_code": {"method": "For a random sample, VASP repeated this study in DD-RSH-CAM with its own PAW files, from the same structures of r²SCAN's, which it relaxed. It shares the host's gap, the step from the supercell's k-point to the valence-band top, the permittivity and r²SCAN's changes in a larger supercell. It tried only the spins that r²SCAN had, and made no search for a lower state."}}}, "formation_energy_from_the_elements_in_mid_gap": {"about": "The guest comes from its element at 0 K, and any atom that it replaces returns to its own, so no compound limits their chemical potentials. The Fermi level is in the middle of HSE06's gap, and each method has its own lowest charge there. The elements have r²SCAN's structures and magnetic orders in each method, but for weak moments and moves worth under 0.05 eV, and any change that r²SCAN found in a larger supercell is added in each. Unless it's noted otherwise, the r²SCAN and rev-vdW-DF2 values are VASP's, shifted by our DFT code's difference from it on single points in r²SCAN. The HSE06 value comes from the same code and supercells as its levels, with no dispersion forces. The rev-vdW-DF2 value comes from single points in VASP on r²SCAN's structures and spins, at each charge within 0.5 eV of the lowest in r²SCAN. HSE06's and rev-vdW-DF2's formation energies haven't been checked against measurements.", "r²SCAN+rVV10": {"program": "VASP, shifted towards our DFT code", "charge": 1, "energy_eV": 1.18}, "HSE06": {"program": "our DFT code", "charge": 1, "energy_eV": 1.17, "by_charge_with_fermi_level_at_valence_band_top_eV": {"+1": -0.3, "−1": 3.4}}, "rev-vdW-DF2": {"program": "VASP, shifted towards our DFT code", "charge": 1, "energy_eV": 1.19}, "agreement": {"on_the_sign": "they agree", "spread_eV": 0.02, "spread_as_percent_of_the_mean_size": 2}}, "explaining_quantities": {"about": "These are for the first supercell, and the charges that came out stable, except those whose energy is only an estimate. Each functional relaxes from the last one's structure, and stops once it's predicted to gain under 8 meV more (16 in r²SCAN, after its first step), so distances may be a few hundredths of an Å off its own minimum, or still the last one's. One k-point can split bonds that should be equal, by as much as 6% for a soft centre in a narrow gap, and so a splitting of that size doesn't show a real distortion. A guest's move off its site may be false too. Orbitals are Kohn–Sham ones at the supercell's one k-point, which misses the band edges, and count from that functional's own valence-band top with no correction for the cell's charge, so they aren't transition levels. The nearest atoms needn't all be bonded.", "host_band_edges_on_r²SCAN+rVV10's_structure_with_the_mean_potentials_aligned": {"r²SCAN+rVV10": {"valence_band_top_eV": 0.0, "conduction_band_bottom_eV": 2.42}, "HSE06": {"valence_band_top_eV": -0.35, "conduction_band_bottom_eV": 2.6}}, "host_static_permittivity_in_r²SCAN_principal_values": [8.1, 8.1], "r²SCAN+rVV10": {"moments_and_shares": "within VASP's atomic spheres", "by_charge": {"+1": {"nearest_atoms_Å": {"Se": [1.49, 3.13], "Zn": [2.16, 3.13]}, "largest_move_of_a_host_atom_Å": 0.73, "the_cell's_moment_μB": 0, "highest_filled_orbital": {"eV": -0.29, "percent_on_the_guest": 0}, "lowest_empty_orbital": {"eV": 2.95, "percent_on_the_guest": 8}}, "-1": {"nearest_atoms_Å": {"Zn": [1.71, 2.85], "Mg": [2.05, 2.06]}, "largest_move_of_a_host_atom_Å": 0.89, "the_cell's_moment_μB": 0, "highest_filled_orbital": {"eV": 0.19, "percent_on_the_guest": 15}, "lowest_empty_orbital": {"eV": 3.46, "percent_on_the_guest": 0}}}}, "HSE06": {"moments_and_shares": "Hirshfeld's and Voronoi's, in our DFT code", "by_charge": {"+1": {"nearest_atoms_Å": {"Se": [1.48, 3.16], "Zn": [2.21, 3.12]}, "largest_move_of_a_host_atom_Å": 0.76, "the_cell's_moment_μB": 0, "highest_filled_orbital": {"eV": -0.31, "percent_on_the_guest": 0}, "lowest_empty_orbital": {"eV": 3.66, "percent_on_the_guest": 15}}, "-1": {"nearest_atoms_Å": {"Zn": [1.76, 2.83], "Mg": [2.03, 2.06]}, "largest_move_of_a_host_atom_Å": 0.88, "the_cell's_moment_μB": 0, "highest_filled_orbital": {"eV": 0.17, "percent_on_the_guest": 20}, "lowest_empty_orbital": {"eV": 4.05, "percent_on_the_guest": 0}}}}, "DD-RSH-CAM": {"moments_and_shares": "Hirshfeld's and Voronoi's, in our DFT code", "by_charge": {"+1": {"nearest_atoms_Å": {"Se": [1.47, 3.18], "Zn": [2.24, 3.1]}, "largest_move_of_a_host_atom_Å": 0.77, "the_cell's_moment_μB": 0, "highest_filled_orbital": {"eV": -0.32, "percent_on_the_guest": 0}, "lowest_empty_orbital": {"eV": 4.45, "percent_on_the_guest": 16}}, "-1": {"nearest_atoms_Å": {"Zn": [1.77, 2.8], "Mg": [2.04, 2.04]}, "largest_move_of_a_host_atom_Å": 0.83, "the_cell's_moment_μB": 0, "highest_filled_orbital": {"eV": 0.19, "percent_on_the_guest": 22}, "lowest_empty_orbital": {"eV": 4.86, "percent_on_the_guest": 0}}}}}, "structure": {"host": {"relaxed_in": "r²SCAN+rVV10", "relaxed_by": "our DFT code", "cell": {"a": 4.081, "c": 5.816}, "sites": [["Mg", "1a", 0, 0, 0], ["Zn", "1c", 0.5, 0.5, 0.5], ["Se", "2g", 0, 0.5, 0.2628]], "starting_structure": "an ordered model of a disordered alloy, made by putting other elements into a structure from the Materials Project or the Crystallography Open Database and relaxing it with the learned potential PET-OMat"}, "defect_in_r²SCAN+rVV10": {"supercell_vectors_Å": [[-4.081, -8.161, -5.816], [4.081, -8.161, 5.816], [-8.161, 4.081, 5.816]], "the_16_nearest_atoms_from_the_guest_by_charge_Å": {"+1": [["Se", -1.16, 0.06, -0.94], ["Zn", 1.89, 0.09, 1.04], ["Se", 1.28, -1.98, 2.06], ["Zn", -3.04, 0.07, 0.75], ["Se", 1.28, 2.15, 2.07], ["Mg", -0.79, -2.08, -2.37], ["Mg", -0.78, 2.22, -2.36], ["Se", 3.42, 0.09, -0.76], ["Se", -2.82, -1.97, 2.05], ["Se", -2.82, 2.12, 2.04], ["Se", -0.75, -3.97, -0.7], ["Mg", -0.79, -1.93, 3.59], ["Mg", -0.79, 2.09, 3.58], ["Se", -0.79, 4.13, -0.71], ["Zn", 1.31, -4.02, 0.63], ["Zn", 1.27, 4.18, 0.62]], "-1": [["Zn", 0.0, -1.23, 1.18], ["Mg", 1.75, 0.1, -1.07], ["Mg", -1.78, 0.11, -1.04], ["Zn", -0.03, 2.27, 1.73], ["Se", -0.02, 0.11, -2.91], ["Se", 2.18, -2.0, 0.32], ["Se", -2.19, -2.0, 0.33], ["Se", 2.04, 2.2, 0.37], ["Se", -2.1, 2.24, 0.38], ["Se", 0.02, 0.24, 3.13], ["Zn", -0.01, -1.95, -4.19], ["Mg", 2.03, -3.98, -1.22], ["Mg", -2.07, -4.01, -1.18], ["Se", 3.93, 0.13, -2.63], ["Zn", 0.01, 2.17, -4.21], ["Se", -3.94, 0.15, -2.64]]}}}, "notes": {"on all the methods": ["Charges from +1 to −1 were calculated, in a supercell of 48 atoms whose images lie 10.8 Å apart. There, at one mean-value k-point, away from Γ, VASP relaxed 59 defect structures with PBEsol, and then, with r²SCAN+rVV10, the best at each charge that the defect held. A relaxation stops, often at its first step in the second functional, once it is predicted to gain under 4 meV more in the first or 8 meV in the second (16 after its first step), and that gain is counted. One that runs out of steps may have up to 50 meV left. The size correction (after Kumagai and Oba) uses a static permittivity of 7.8 to 8.1 by axis. Of the structures in PBEsol, 40 began from random places, at charges of +1 and −1. An earlier best structure at each such charge was also relaxed further in PBEsol, towards a tolerance of 0.2 meV. Where PBEsol left other forms near the best there, the lowest few were relaxed in r²SCAN+rVV10 too. Last, four in PBEsol began from the best structure of a nearby charge. That stage found no clearly lower state that is counted. Since the first supercell's size can decide between close structures, one more of them, at a charge of +1, was relaxed in r²SCAN+rVV10 in a larger one too. No clearly lower state came of that.", "Only its likeliest places and some random ones were calculated, so a lower one may have been missed.", "Only the nearest neighbours are listed, so longer bonds may be left out.", "Every value leaves out spin–orbit coupling, which in r²SCAN+rVV10 narrows the host's gap by 0.12 eV (5%).", "The host was relaxed with its symmetry kept. On a coarser k-mesh that both codes took, VASP's gap with the supercell's PAW files differs from our DFT code's in HSE06 by −0.015 eV (−0.5%), and in DD-RSH-CAM by −0.023 eV (−0.6%).", "DD-RSH-CAM's share of exact exchange comes from the electronic permittivity in r²SCAN, and wasn't made self-consistent. Fitted to the screening in the random-phase approximation on r²SCAN's bands, its inverse range is 1.19 Å⁻¹.", "The search can still miss a lower structure. In 91 settled defects of a random sample, twelve further random starting structures at each charge that they held lowered the least energy at some Fermi level by over 0.1 eV in 11, in r²SCAN's first supercell. The median of those falls was 0.4 eV (17% of the gap), and the largest 1.9 eV. Counting unstable charges too, 27 of 424 states fell by over 0.1 eV. This record's search had one more round than was tested there, and how often that still misses a structure wasn't measured.", "To scale any error here, 0.1 eV is 3.4% of this crystal's gap in HSE06. The tests and other runs of ours that the methods' notes cite mostly used earlier builds of the programs."], "on r²SCAN+rVV10": ["Aligned by the mean electrostatic potential, HSE06's valence-band top lies 0.35 eV below r²SCAN+rVV10's, and its conduction-band bottom 0.18 eV above r²SCAN+rVV10's, whose gap is 2.42 eV with the supercell's settings. Unless it is said below, a deep level stays put while those edges move, so its depth changes by that edge's shift.", "With r²SCAN+rVV10, VASP also relaxed the states that are stable or nearly so in a larger supercell, of 96 atoms whose images lie 14.2 Å apart, and corrected them likewise. That changed their energies by 0.00 eV at +1, 0.00 eV at 0, +0.06 eV at 0 with the electron trapped and +0.03 eV at −1. The results include those changes, while the structures and the relaxation that follows a capture are the first cell's. Any other charge takes the change of the nearest one that was repeated without a trapped carrier. Counting from the valence-band top, the first cell alone gave (+1/−1) at 1.74 eV.", "The level (+1/−1) takes more than one electron at once (negative U), and there the charge 0 lies 0.32 eV higher with its electron self-trapped (and its self-interaction taken out).", "At a charge of +1, it has 1 Se at 1.49 Å, and one Zn atom has moved 0.7 Å away from it. At a charge of −1, it has 1 Zn at 1.71 Å and 2 Mg at 2.06 Å, and one Zn atom has moved 0.9 Å towards it.", "The following capture's numbers are only for information, and aren't settled, since one of its two states is never stable. At a charge of 0 the defect can capture a hole from the valence-band top, which frees 2.07 eV. The atoms then move, by 4.1 amu^½ Å in mass-weighted distance, and give 1.02 eV to phonons, so the emission peaks at 1.06 eV. Of that relaxation, 0.12 eV is the correction for the cell's size, mostly for the ions' polarisation beyond it. The motion and its forces are only those within the cell. By the forces that set off that motion, the phonons' mean energy is 131 meV, and so the Huang–Rhys factor is 7.8. That makes the band 0.86 eV wide at half its height in the cold, and 0.86 eV at 300 K. The two states' parabolas cross 0.28 eV up, which is the classical barrier to capture without light. Any error in HSE06's gap passes into these energies. This capture is at the level (+1/0), 2.07 eV above the valence-band top and 0.87 eV below the conduction-band bottom. That isn't among the levels above, since the state at a charge of 0 misses being stable by 0.32 eV where it comes nearest. In that state the electron traps itself. 37% of its orbital is on one Se, with 21% on one Zn and 13% on one H nearby. The Se's bond to H, of 1.49 Å, lengthens by 0.31 Å, its bond to Zn, of 2.53 Å, shortens by 0.10 Å, and its 2 bonds to Mg, of 2.61 Å, shorten by 0.09 Å. The Se moves 0.21 Å relative to those neighbours.", "With the Fermi level at the valence-band top, the formation energy is 2.49 eV at a charge of 0. By these runs that charge is never stable.", "H₂ is taken as no richer than at 1000 K and 1 bar, and all else is at 0 K.", "HSE06 often makes so wide a gap too narrow, by a few tenths of an eV or, in the widest, by over 2 eV, so levels may lie further from one edge or both than is given, and one just inside the true gap may be missed. The edges' error also passes into the formation energies of charged states, and of those with a shallow or localised carrier.", "The chemical potentials rest on energies at 0 K in r²SCAN+rVV10, by our DFT code, of the elements, the host and any competing phases, each relaxed within its symmetry and searched for lower magnetic states in small cells. Those phases were picked from lists of known and predicted crystals by earlier calculations and learned potentials' estimates, so one may have been missed. Unmeasured cells that seem to be only the host with a little of the guest weren't counted."], "on HSE06": ["Our DFT code then relaxed the perfect cell and four of the defect's structures in HSE06, on the same lattice but without dispersion forces. The perfect cell's atoms moved by up to 0.01 Å, which gained 0.00 eV, and the defect's structures were given the same moves beforehand. The valence-band top and the gap of 2.94 eV are HSE06's by our DFT code for the crystal's own cell, whose atoms were relaxed likewise, but on a k-mesh and with its symmetry kept. That hardly changed the gap.", "At each structure's end our DFT code searched for a lower electronic state, with the net spin free. The atoms were held in that search, so it can miss a state that is lower only once they have moved. For the states that count it found none more than 0.03 eV lower.", "With r²SCAN+rVV10, VASP also relaxed the states that are stable or nearly so in a larger supercell, of 96 atoms whose images lie 14.2 Å apart, and corrected them likewise. That changed their energies by 0.00 eV at +1, +0.06 eV at 0 and +0.03 eV at −1. HSE06 wasn't run in that cell, and its energies at those charges are given the same changes. Any other charge takes the change of the nearest one that was repeated without a trapped carrier. Where its own electron is spread and not trapped, that state takes the change of the one without it.", "As the Fermi level rises through the gap, the defect's charge goes from +1 to −1. (+1/−1) lies 1.85 eV above the valence-band top and 1.09 eV below the conduction-band bottom. It takes more than one electron at once (negative U), and there the charge 0 lies 0.75 eV higher.", "Counting from the valence-band top, the study from r²SCAN+rVV10's energies, in the same gap, has (+1/−1) at 1.76 eV.", "At a charge of +1, it has 1 Se at 1.48 Å, and one Zn atom has moved 0.8 Å away from it. At a charge of −1, it has 1 Zn at 1.76 Å and 2 Mg at 2.03 to 2.06 Å, and one Zn atom has moved 0.9 Å towards it.", "The defect's own relaxation in HSE06 gained 0.01 eV at +1, 0.03 eV at 0 and 0.00 eV at −1.", "From H₂ gas at 1000 K and 1 bar, whatever else that would form, H⁺ costs 0.41 eV with the Fermi level at the valence-band top.", "HSE06 often makes so wide a gap too narrow, by a few tenths of an eV or, in the widest, by over 2 eV, so levels may lie further from one edge or both than is given, and one just inside the true gap may be missed."], "on DD-RSH-CAM": ["Our DFT code then relaxed the perfect cell and four of the defect's structures in DD-RSH-CAM, on the same lattice but without dispersion forces. The perfect cell's atoms moved by up to 0.02 Å, which gained 0.04 eV, and the defect's structures were given the same moves beforehand. The valence-band top and the gap of 3.75 eV are DD-RSH-CAM's by our DFT code for the crystal's own cell, whose atoms were relaxed likewise, but on a k-mesh and with its symmetry kept. That widened the gap by 0.01 eV. DD-RSH-CAM's share of exact exchange falls from 100% at short range to 19% at long range, which is the inverse of the crystal's electronic permittivity, and is half way between at 0.4 Å.", "At each structure's end our DFT code searched for a lower electronic state, with the net spin free. The atoms were held in that search, so it can miss a state that is lower only once they have moved. For the states that count it found none more than 0.03 eV lower.", "With r²SCAN+rVV10, VASP also relaxed the states that are stable or nearly so in a larger supercell, of 96 atoms whose images lie 14.2 Å apart, and corrected them likewise. That changed their energies by 0.00 eV at +1, +0.06 eV at 0 and +0.03 eV at −1. DD-RSH-CAM wasn't run in that cell, and its energies at those charges are given the same changes. Any other charge takes the change of the nearest one that was repeated without a trapped carrier. Where its own electron is spread and not trapped, that state takes the change of the one without it.", "As the Fermi level rises through the gap, the defect's charge goes from +1 to −1. (+1/−1) lies 2.28 eV above the valence-band top and 1.48 eV below the conduction-band bottom. It takes more than one electron at once (negative U), and there the charge 0 lies 0.69 eV higher.", "Counting from the valence-band top, the study from r²SCAN+rVV10's energies, in HSE06's gap of 2.9 eV, has (+1/−1) at 1.76 eV. That puts (+1/−1) 1.18 eV below HSE06's conduction-band bottom.", "At a charge of +1, it has 1 Se at 1.47 Å, and one Zn atom has moved 0.8 Å away from it. At a charge of −1, it has 1 Zn at 1.77 Å and 2 Mg at 2.04 Å, and one Zn atom has moved 0.8 Å towards it.", "The defect's own relaxation in DD-RSH-CAM gained 0.03 eV at +1, 0.11 eV at 0 and 0.02 eV at −1.", "From H₂ gas at 1000 K and 1 bar, whatever else that would form, H⁺ costs 0.05 eV with the Fermi level at the valence-band top."]}, "run_times": ["HSE06 single point, with a search for lower states, in our DFT code (48 atoms): 327 s on 8 vCPUs (Intel Xeon).", "HSE06 relaxation, with a search for lower states, in our DFT code, 5 runs (48 to 49 atoms): 195 to 976 s each on 8 vCPUs (AMD EPYC, Intel Xeon).", "HSE06 band edges of the host in our DFT code, 2 runs (4 atoms): 20 to 21 s each on 16 vCPUs (AMD EPYC).", "HSE06 relaxation of the host's own cell in our DFT code (4 atoms): 27 s on 8 vCPUs (Intel Xeon).", "DD-RSH-CAM single point, with a search for lower states, in our DFT code (48 atoms): 490 s on 8 vCPUs (Intel Xeon).", "DD-RSH-CAM relaxation, with a search for lower states, in our DFT code, 5 runs (48 to 49 atoms): 410 to 1,229 s each on 8 vCPUs (AMD EPYC, Intel Xeon).", "DD-RSH-CAM band edges of the host in our DFT code, 2 runs (4 atoms): 14 to 24 s each on 16 vCPUs (AMD EPYC, Intel Xeon).", "DD-RSH-CAM relaxation of the host's own cell in our DFT code (4 atoms): 16 s on 8 vCPUs (Intel Xeon).", "HSE06 single point of a reference in our DFT code (2 atoms): 5 s on 8 vCPUs (AMD EPYC).", "DD-RSH-CAM single point of a reference in our DFT code (2 atoms): 6 s on 8 vCPUs (AMD EPYC).", "r²SCAN+rVV10 single point, with a search for lower states, in our DFT code, 3 runs (48 to 49 atoms): 40 to 41 s each on 8 vCPUs (AMD EPYC).", "r²SCAN+rVV10 single point of a reference in our DFT code (2 atoms): 4 s on 8 vCPUs (AMD EPYC).", "G₀W₀ of the host in our DFT code (4 atoms): 13 s on 16 vCPUs (AMD EPYC).", "G₀W₀ of a doped supercell in our DFT code, 2 runs (49 atoms): 292 to 730 s each on 16 vCPUs (AMD EPYC, Intel Xeon)."]}